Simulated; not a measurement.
{"formula": "Ba2Ca2Zn", "space_group": "I4/mmm", "property": "relaxed structure and formation energy", "method": {"name": "r²SCAN", "program": "dft", "known_error": "On alloys and other crystals with few anions or none in our tests, it missed measured formation enthalpies by 0.05 eV per atom and volumes by 1.5% on average. Its competing phases and elements may have used any of our builds. Put on one zero, their energies agreed within 0.13 meV per atom in nine of ten, but about one magnetic run in fifty ended in another state."}, "notes": ["A learned potential took the relaxation's first steps, and DFT finished it. No distortion of lower symmetry was looked for, except any that an order of spins or orbitals brings, so the crystal may be unstable against one.", "The hull is built from a list of measured and predicted phases of these elements, in the same method. Most of those were relaxed by a learned potential and then loosely by DFT, which in a few left the potential's cell as it was.", "The states at the Fermi level are averaged over about 0.1 eV.", "The formation energy is relative to bcc Ba, fcc Ca and hcp Zn.", "Our list of phases has no other structure of this formula, so none was compared."], "caution": "Some of these results are doubtful; see the notes after them.", "values": {"formation_energy_eV_per_atom": -0.074, "energy_above_hull_meV_per_atom": 28, "cohesive_energy_eV_per_atom": 2.02, "band_gap_eV": 0.0, "states_at_fermi_level_per_eV_per_atom": 0.83, "unenhanced_sommerfeld_coefficient_mJ_per_K2_per_mol_of_atoms": 1.95, "density_g_per_cm3": 3.19, "volume_Å3_per_atom": 43.81, "magnetic_order": "ferromagnetic", "kind_of_order_is_decided_in_this_method": false, "net_moment_μB_per_formula_unit": 0.37, "dimensions_of_bonding": 3, "is_polar": false, "nearest_neighbours_Å": {"Ba–Zn": 3.48, "Ca–Ca": 3.93}, "neighbours": {"Ba": "4 Zn at 3.48 Å, 5 Ba (1 at 3.84 and 4 at 4.10 Å) and 4 Ca at 4.37 Å", "Ca": "8 Ca (4 at 3.93 and 4 at 4.10 Å) and 4 Ba at 4.37 Å [cuboctahedron]", "Zn": "8 Ba at 3.48 Å [cube]"}, "lowest_mixture_of_other_formulas": [{"formula": "Ca2Zn", "space_group": "I4/mmm", "share_of_atoms": 0.6, "formation_energy_eV_per_atom": -0.171, "structure_is_by_analogy": true}, {"formula": "Ba", "share_of_atoms": 0.4}], "energy_above_that_mixture_meV_per_atom": 28}, "structure": {"cell": {"a": 4.102, "c": 26.037}, "sites": [["Ba", "4e", 0, 0, 0.4263], ["Ca", "4e", 0, 0, 0.1991], ["Zn", "2a", 0, 0, 0]], "relaxed_in": "r²SCAN", "before_relaxation": {"source": "a calculated one from the Alexandria database", "space_group": "I4/mmm", "cell": {"a": 4.154, "c": 24.959}, "sites": [["Ba", "4e", 0, 0, 0.4222], ["Ca", "4e", 0, 0, 0.1999], ["Zn", "2a", 0, 0, 0]]}}, "notes_on_the_results": {"notes": ["The relaxed crystal is itself among the listed phases, one from Alexandria.", "The magnetic order is undecided, since no order with opposed spins was tried. DFT often gives a metal weak moments that the real one lacks, so this one's may not be real."]}, "run_times": {"relaxation_and_ground_state": ["The learned potential PET-MAD, first guess at the structure, which DFT may not use (5 atoms): 10 s on 4 vCPUs (Intel Xeon).", "r²SCAN single point (5 atoms, 49 k-points, spin-polarised): 85 s on 4 vCPUs (Intel Xeon 6975P-C).", "r²SCAN relaxation, 4 runs (5 atoms): from 12 s (243 k-points, 7 steps) to 50 s (400 k-points, spin-polarised, 5 steps) on 4 vCPUs, summing to 2.0 min.", "r²SCAN single point, 3 runs (5 atoms, 144 k-points, light settings): from 11 s to 13 s (both of those: spin-polarised) on 4 vCPUs, summing to 36 s.", "r²SCAN single point with band energies (5 atoms, 400 k-points, bands at 106 k-points, spin-polarised): 34 s on 4 vCPUs (AMD EPYC).", "Together these used 19 vCPU-minutes."]}}